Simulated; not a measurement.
{"formula": "La8Ir3Au3N", "space_group": "R-3m", "property": "electric field gradients and quadrupole couplings", "method": {"name": "r²SCAN", "program": "dft", "known_error": "These runs use's own PAW data, which differ from the ground state's."}, "notes": ["The gradients are for atoms at rest. Vzz is the tensor's principal value of largest size. A coupling is the size of eQVzz/h, for the isotope's tabulated quadrupole moment Q (Stone, IAEA, INDC(NDS)-0833, 2021). A site's number counts its element's sites in the structure's order.", "Spin–orbit coupling is left out, which can move the gradients at and beside Ir and Au. In our tests it moved some heavy elements' by next to nothing, and Bi's in Bi₂Se₃ by over half."], "caution": "Some of these results are doubtful; see the notes after them.", "values": {"sites": {"La1": {"Vzz_1e21_V_per_m2": -0.88, "asymmetry": 0.0, "isotope": "139La", "quadrupole_coupling_size_MHz": 4.39, "highest_NQR_line_MHz": 0.94}, "La2": {"Vzz_1e21_V_per_m2": -2.5, "asymmetry": 0.68, "isotope": "139La", "quadrupole_coupling_size_MHz": 12.4, "highest_NQR_line_MHz": 2.53}, "Ir": {"Vzz_1e21_V_per_m2": 5.08, "asymmetry": 0.35, "isotope": "191Ir", "quadrupole_coupling_size_MHz": 100, "highest_NQR_line_MHz": 51.1}, "Au": {"Vzz_1e21_V_per_m2": -7.27, "asymmetry": 0.91, "Vzz_axis": "at 90° to its shortest bond (to La)", "isotope": "197Au", "quadrupole_coupling_size_MHz": 96.2, "highest_NQR_line_MHz": 54.4}, "N": {"Vzz_1e21_V_per_m2": 0.16, "asymmetry": 0.0, "isotope": "14N", "quadrupole_coupling_size_MHz": 0.08, "highest_NQR_line_MHz": 0.06}}}, "structure": {"cell": {"a": 8.301, "c": 21.737}, "sites": [["La", "6c", 0, 0, 0.2413], ["La", "18h", 0.1553, 0.8447, 0.568], ["Ir", "9d", 0.5, 0, 0.5], ["Au", "9e", 0.5, 0, 0], ["N", "3b", 0, 0, 0.5]], "relaxed_in": "r²SCAN", "starting_structure": "a calculated one from the Alexandria database"}, "ground_state": {"method": "r²SCAN", "program": "dft", "energy_above_hull_meV_per_atom": 81, "magnetic_order": "none"}, "notes_on_the_results": {"notes": ["By Löwdin's projections in the DFT code, Au's d orbitals hold 9.63 electrons, and dxy + dx²−y² − (dxz + dyz)/2 − dz² is +0.03, with z along the axis of Vzz. These counts move charge from anions to cations, so they compare only between sites with like neighbours, and to about 0.03 electron. A positive imbalance makes Vzz more positive, but uneven p orbitals, which aren't counted, often outweigh it.", "The gradient at Au is less sure than the known error says. Those of linear gold(I) were 11 to 38% too small, and those of square-planar gold(III) up to 1.9 mm/s off, most of all where the measured one is near zero.", "The gradient at Ir is less sure than the known error says.", "At La1, La2, Ir and N, a coarser mesh of k-points may change the gradient by up to a quarter, or by 0.04 × 10²¹ V/m² where it is small.", "Where the asymmetry is near 1, Vzz's sign and axis say little."]}, "run_times": {"this_property": ["r²SCAN single point with electric field gradients (15 atoms, 448 k-points): 2.2 min on 4 vCPUs (Intel Xeon).", "r²SCAN single point with electric field gradients on a coarser k-mesh as a check (15 atoms, 6×6×6 k-mesh): 45 s on 4 vCPUs (Intel Xeon).", "r²SCAN single point (15 atoms, 6×6×6 k-mesh): 33 s on 16 vCPUs (Intel Xeon).", "Together these used 21 vCPU-minutes."]}}